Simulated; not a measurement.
{"material": "amorphous SiO₂/largely crystalline HfO₂ with an oxide layer of Y", "family": "dipole layers between amorphous silica and largely crystalline hafnia", "design": {"dopant": "Y", "codopant": null, "share": 50}, "added_cations_1e14_per_cm2": {"Y": 7.26}, "method": "Learned potentials made this structure. NEP89 quenched the two films, and PET-MAD relaxed them, and then, with every mass set to 25 u, melted the middle of the stack at 5000 K, held it at 3200 K for 4.5 ps, cooled it to 1400 K in 9 ps and then to 100 K, and relaxed it. r²SCAN at 500 eV (PAW, Γ point, dipole correction) then relaxed it for up to 12 steps, towards 0.12 eV/Å. Atoms tagged 0 stayed where the potentials put them, and those tagged 2 moved as one body. The undoped stacks' and crystalline oxides' values were calculated beforehand in the DFT code, with the same PAW files. A threshold shift is the vacuum step of a blank, which is the same stack with a layer of HfO₂, less this stack's.", "check_against_measurements": "This method missed its check: for six elements, differences between mean shifts were 0.32 V off, where 0.25 was allowed and predicting no change gives 0.44. That supports a large change's direction, and not its size. The other quantities are unchecked. Measured with Y alone, in other stacks: −0.14 V for 0.1 nm of its oxide, and −0.22 V for 0.7 nm (Zheng et al., IEEE Transactions on Electron Devices, 2022).", "limits": "There is no silicon channel, gate metal or fixed charge, and the layer was put at the interface by hand. The potentials have no explicit long-range electrostatics. PET-MAD's energies favour large dipoles more than r²SCAN's do, so it probably exaggerates differences between layers. The slab's free faces can set its gap. The melt's height is fixed by an assumed volume for each oxide, which the added thickness mostly repeats.", "note": "This is one small glass. Its step scatters from glass to glass by 0.6 to 1.2 V, depending on the layer, so only the mean of many is a prediction. A state's shares are as the DFT code divides it among the atoms, and another division would give other shares.", "zero_of_the_shifts": "The blank only adds HfO₂ to HfO₂, which should shift nothing, yet its vacuum step lies 0.26 ± 0.05 V from that of the stack with no layer, for an unknown cause. So the zero of these shifts is unsure by about that much, and those from the blank were mostly more negative than the measured ones.", "threshold_shift_of_all_cells_V": {"mean": -0.468, "standard_error": 0.07, "cells": 128, "mean_from_the_stack_with_no_layer": -0.203}, "r2SCAN": {"vacuum_step_hafnia_less_silica_eV": -0.512, "slab_gap_eV": 4.206, "highest_filled_state_shares": {"O": 0.95, "Si": 0.0, "Hf": 0.05, "Y": 0.0}, "lowest_empty_state_shares": {"O": 0.59, "Si": 0.03, "Hf": 0.3, "Y": 0.08}, "threshold_shift_V": -0.717, "largest_force_left_eV_per_angstrom": 0.217, "dopants": {"Y": {"effective_coordination_number": 5.39, "oxygen_bond_angstrom": 2.272, "share_of_its_oxygens_on_Si": 0.42, "share_of_its_oxygens_on_Hf": 0.65}}, "Si_O_Si_bridges": 44, "oxygens_on_one_Si": 10, "O_O_bonds": 0}, "structure_from_the_learned_potentials": {"cell_angstrom": [10.5, 10.5, 29.0], "elements": "O Si O O Si Si O O O O O Si O Si O Si O O Si O O O O Si Si O Si O Si O Si O O O Si Si O O Si O O O Si O Si O Si Si Si O O O Si Si O O O Si O O O O O O O Si O O O O O O O O O Hf Hf O O O O O O O O Hf O O O O O O O Hf O O O O O O Hf Hf O O O O Hf O Hf Hf O O O Hf Hf O O O O Hf O O O Hf O Hf O O O Hf Hf Hf O Hf O Hf O Hf Hf Hf Hf O O Hf Y O O Y O Y O Y O Y Y Y O O Y O O O O O", "tags": "10000011001001100010110110111100101010111001000100110000111000100000101021221112222212211222121221111221111112211112122111212222222222111122111111111111111111111111", "positions_angstrom": [[8.344, 9.456, 9.559], [5.124, 1.172, 6.151], [5.323, 3.706, 8.489], [8.865, 1.651, 5.854], [7.66, 2.62, 6.373], [10.136, 1.412, 6.824], [0.02, 0.939, 10.078], [3.509, 0.344, 10.532], [8.237, 4.099, 6.12], [4.528, 6.225, 8.495], [10.129, 9.202, 11.69], [8.641, 9.618, 7.981], [7.549, 8.554, 5.129], [3.308, 0.337, 12.239], [2.948, 2.738, 11.858], [0.167, 6.698, 8.515], [8.772, 8.165, 7.279], [3.753, 8.69, 8.956], [2.86, 9.962, 9.339], [9.89, 0.076, 7.702], [4.128, 4.823, 14.083], [4.936, 1.026, 12.437], [0.75, 8.021, 7.719], [9.758, 7.624, 11.463], [0.644, 10.251, 10.964], [2.434, 0.303, 8.015], [7.284, 8.672, 10.488], [8.089, 7.65, 11.458], [2.266, 3.955, 10.988], [3.357, 4.447, 9.904], [5.025, 7.752, 8.54], [9.002, 6.321, 5.311], [6.204, 1.667, 10.151], [10.246, 2.674, 7.853], [8.661, 2.767, 12.25], [6.013, 2.256, 8.686], [7.919, 4.098, 12.682], [3.163, 4.462, 7.092], [10.325, 2.489, 9.602], [1.834, 5.067, 12.049], [6.506, 9.741, 11.471], [3.552, 1.296, 5.771], [1.809, 5.321, 6.79], [1.533, 0.325, 12.196], [9.44, 5.14, 6.339], [1.423, 5.681, 8.342], [2.34, 0.419, 6.405], [5.064, 6.021, 14.672], [8.935, 7.883, 5.67], [7.305, 10.165, 7.256], [1.512, 9.332, 9.978], [6.16, 6.577, 13.607], [4.047, 4.688, 8.484], [1.264, 8.144, 6.17], [5.156, 1.198, 7.789], [0.493, 4.634, 6.069], [6.186, 7.881, 9.656], [6.241, 0.899, 11.54], [9.113, 2.896, 10.66], [9.471, 5.82, 7.816], [0.996, 1.225, 5.999], [10.416, 8.448, 5.266], [10.09, 6.75, 12.759], [2.024, 6.709, 5.923], [6.22, 2.295, 5.661], [6.49, 9.203, 6.208], [7.465, 2.416, 7.977], [5.609, 8.139, 7.064], [10.26, 7.055, 10.035], [2.268, 9.375, 5.882], [1.075, 3.367, 10.043], [5.518, 10.246, 5.474], [4.394, 5.144, 23.821], [5.815, 3.646, 18.008], [6.878, 10.393, 22.053], [8.353, 3.393, 23.44], [2.535, 7.541, 16.703], [4.24, 7.394, 15.063], [6.154, 10.137, 14.748], [1.628, 3.39, 22.054], [4.396, 8.642, 23.817], [6.875, 3.394, 22.057], [9.6, 3.402, 21.853], [4.396, 1.643, 23.818], [8.701, 7.102, 18.487], [5.763, 5.144, 22.348], [4.353, 10.395, 21.86], [2.695, 9.588, 16.26], [0.313, 5.074, 20.11], [1.628, 6.89, 22.056], [1.954, 1.638, 23.868], [9.648, 1.645, 23.806], [9.568, 9.675, 14.848], [0.515, 5.14, 22.339], [10.291, 10.087, 17.922], [7.208, 8.644, 23.868], [1.953, 5.138, 23.869], [0.482, 1.569, 20.019], [5.438, 8.721, 20.233], [7.623, 9.875, 19.305], [9.418, 10.424, 19.692], [0.518, 8.639, 22.337], [4.35, 6.895, 21.862], [1.671, 3.538, 14.57], [3.885, 0.396, 18.299], [5.391, 5.138, 20.251], [3.316, 2.948, 13.798], [9.964, 4.836, 14.908], [7.447, 2.429, 17.717], [0.518, 1.639, 22.336], [7.209, 1.642, 23.867], [3.231, 3.603, 18.5], [5.89, 6.822, 18.168], [4.687, 3.38, 19.755], [10.068, 3.308, 19.357], [1.954, 8.641, 23.868], [0.167, 8.748, 20.246], [6.877, 6.893, 22.058], [1.631, 10.39, 22.051], [10.422, 2.934, 15.498], [1.094, 7.728, 15.177], [5.78, 5.28, 15.965], [9.647, 5.145, 23.813], [7.417, 5.9, 17.452], [9.648, 8.642, 23.808], [8.354, 6.891, 23.441], [4.348, 3.398, 21.862], [9.601, 6.894, 21.852], [7.206, 5.143, 23.871], [3.099, 3.389, 23.446], [8.354, 10.391, 23.438], [5.765, 1.642, 22.346], [9.604, 10.394, 21.852], [3.1, 10.389, 23.444], [2.755, 5.564, 16.304], [4.111, 4.208, 16.78], [5.75, 1.725, 20.179], [10.353, 6.952, 19.493], [3.1, 6.889, 23.446], [5.766, 8.643, 22.346], [5.659, 10.472, 19.244], [8.463, 4.26, 18.197], [0.759, 7.264, 17.761], [4.691, 7.011, 19.686], [1.32, 9.955, 14.429], [8.142, 6.818, 15.858], [4.162, 2.558, 15.734], [9.706, 8.264, 16.524], [8.57, 1.869, 19.238], [8.327, 5.849, 13.796], [6.324, 0.79, 17.42], [1.309, 5.725, 14.041], [9.613, 2.199, 13.479], [4.506, 0.41, 16.082], [5.334, 8.667, 13.461], [1.554, 0.866, 17.816], [0.384, 2.954, 17.576], [8.437, 2.258, 15.998], [8.128, 0.634, 14.515], [3.179, 7.438, 18.61], [0.92, 1.173, 15.734], [7.555, 1.45, 12.346], [3.11, 0.914, 13.921], [3.476, 9.256, 12.704]]}, "structure_after_r2SCAN": {"cell_angstrom": [10.5, 10.5, 29.0], "elements": "O Si O O Si Si O O O O O Si O Si O Si O O Si O O O O Si Si O Si O Si O Si O O O Si Si O O Si O O O Si O Si O Si Si Si O O O Si Si O O O Si O O O O O O O Si O O O O O O O O O Hf Hf O O O O O O O O Hf O O O O O O O Hf O O O O O O Hf Hf O O O O Hf O Hf Hf O O O Hf Hf O O O O Hf O O O Hf O Hf O O O Hf Hf Hf O Hf O Hf O Hf Hf Hf Hf O O Hf Y O O Y O Y O Y O Y Y Y O O Y O O O O O", "tags": "10000011001001100010110110111100101010111001000100110000111000100000101021221112222212211222121221111221111112211112122111212222222222111122111111111111111111111111", "positions_angstrom": [[8.363, 9.431, 9.547], [5.124, 1.172, 6.151], [5.323, 3.706, 8.489], [8.865, 1.651, 5.854], [7.66, 2.62, 6.373], [10.136, 1.412, 6.824], [-0.23, 0.955, 10.029], [3.555, 0.412, 10.448], [8.237, 4.099, 6.12], [4.528, 6.225, 8.495], [10.149, 9.294, 11.678], [8.641, 9.618, 7.981], [7.549, 8.554, 5.129], [3.236, 0.747, 12.124], [3.165, 2.553, 11.682], [0.167, 6.698, 8.515], [8.772, 8.165, 7.279], [3.753, 8.69, 8.956], [2.875, 9.983, 9.341], [9.89, 0.076, 7.702], [4.0, 5.285, 13.927], [4.987, 0.996, 12.4], [0.75, 8.021, 7.719], [9.807, 7.728, 11.417], [0.586, 10.384, 10.912], [2.434, 0.303, 8.015], [7.296, 8.688, 10.494], [8.14, 7.674, 11.44], [2.328, 3.749, 10.916], [3.328, 4.466, 9.891], [5.025, 7.752, 8.54], [9.002, 6.321, 5.311], [6.225, 1.71, 10.146], [10.246, 2.674, 7.853], [8.63, 2.999, 12.194], [6.013, 2.256, 8.686], [7.822, 4.31, 12.577], [3.163, 4.462, 7.092], [10.255, 2.512, 9.576], [1.978, 4.637, 12.216], [6.614, 9.827, 11.448], [3.552, 1.296, 5.771], [1.809, 5.321, 6.79], [1.429, 0.685, 12.026], [9.44, 5.14, 6.339], [1.423, 5.681, 8.342], [2.34, 0.419, 6.405], [5.004, 6.455, 14.468], [8.935, 7.883, 5.67], [7.305, 10.165, 7.256], [1.491, 9.441, 9.978], [6.083, 6.989, 13.381], [4.047, 4.688, 8.484], [1.264, 8.144, 6.17], [5.156, 1.198, 7.789], [0.493, 4.634, 6.069], [6.171, 7.914, 9.675], [6.306, 0.968, 11.538], [9.113, 3.103, 10.604], [9.471, 5.82, 7.816], [0.996, 1.225, 5.999], [10.416, 8.448, 5.266], [10.2, 6.817, 12.649], [2.024, 6.709, 5.923], [6.22, 2.295, 5.661], [6.49, 9.203, 6.208], [7.465, 2.416, 7.977], [5.609, 8.139, 7.064], [10.286, 7.11, 10.007], [2.268, 9.375, 5.882], [1.125, 3.215, 10.006], [5.518, 10.246, 5.474], [4.294, 5.675, 23.527], [5.687, 4.19, 17.758], [6.778, 10.924, 21.76], [8.253, 3.924, 23.146], [2.463, 7.998, 16.536], [4.177, 7.804, 14.901], [6.092, 10.433, 14.695], [1.528, 3.921, 21.761], [4.296, 9.173, 23.524], [6.776, 3.925, 21.764], [9.501, 3.933, 21.559], [4.296, 2.174, 23.524], [8.591, 7.586, 18.236], [5.664, 5.675, 22.054], [4.254, 10.926, 21.567], [2.648, 9.989, 16.06], [0.228, 5.583, 19.851], [1.529, 7.421, 21.763], [1.854, 2.169, 23.574], [9.548, 2.176, 23.513], [9.495, 10.046, 14.664], [0.415, 5.671, 22.046], [10.178, 10.555, 17.671], [7.108, 9.175, 23.575], [1.853, 5.669, 23.576], [0.382, 2.07, 19.785], [5.354, 9.234, 19.965], [7.516, 10.362, 19.004], [9.299, 10.918, 19.416], [0.418, 9.17, 22.044], [4.25, 7.426, 21.568], [1.748, 3.918, 14.805], [3.793, 0.87, 18.061], [5.263, 5.646, 19.944], [3.183, 3.379, 13.638], [9.932, 5.162, 14.756], [7.319, 2.938, 17.55], [0.419, 2.17, 22.043], [7.109, 2.173, 23.574], [3.121, 3.902, 18.151], [5.785, 7.414, 17.846], [4.542, 3.877, 19.468], [9.939, 3.812, 19.16], [1.854, 9.172, 23.574], [0.065, 9.262, 19.971], [6.778, 7.424, 21.764], [1.531, 10.922, 21.758], [10.357, 3.274, 15.394], [1.024, 8.093, 14.997], [5.734, 5.697, 15.73], [9.547, 5.676, 23.52], [7.29, 6.372, 17.236], [9.549, 9.173, 23.515], [8.254, 7.422, 23.148], [4.249, 3.929, 21.569], [9.501, 7.425, 21.559], [7.107, 5.674, 23.577], [2.999, 3.92, 23.153], [8.255, 10.922, 23.144], [5.666, 2.173, 22.052], [9.504, 10.925, 21.559], [3.001, 10.92, 23.15], [2.687, 6.038, 16.151], [4.019, 4.599, 16.47], [5.663, 2.273, 19.88], [10.227, 7.454, 19.274], [3.0, 7.42, 23.153], [5.667, 9.174, 22.052], [5.563, 10.981, 18.999], [8.34, 4.753, 18.031], [0.676, 7.72, 17.565], [4.623, 7.528, 19.406], [1.275, 10.317, 14.258], [8.1, 7.161, 15.621], [4.317, 3.003, 15.365], [9.626, 8.646, 16.313], [8.457, 2.358, 19.042], [8.256, 6.126, 13.625], [6.226, 1.303, 17.18], [1.313, 6.026, 14.081], [9.613, 2.512, 13.402], [4.42, 0.848, 15.848], [5.17, 9.093, 13.332], [1.479, 1.327, 17.666], [0.268, 3.387, 17.41], [8.356, 2.704, 15.88], [8.015, 0.972, 14.545], [3.048, 7.944, 18.455], [0.867, 1.539, 15.586], [7.569, 1.633, 12.316], [3.042, 1.351, 13.802], [3.228, 9.648, 12.728]]}, "run_times": ["melt and quench of 2 cells with the learned potential PET-MAD, 64 runs (164 atoms): 2,638 to 8,267 s each on 4 vCPUs (AMD EPYC, Intel Xeon).", "r²SCAN relaxation, 128 runs (164 atoms): 107 to 719 s each on 16 vCPUs (AMD EPYC, Intel Xeon).", "HSE06 single point, 4 runs (164 atoms): 399 to 619 s each on 16 vCPUs (AMD EPYC, Intel Xeon)."]}